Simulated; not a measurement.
{"formula": "CaZrGeO5", "space_group": "P-1", "property": "surface energy and band edges", "of": {"face": "(1 0 0)", "terminations": ["GeO, with O at 0.15 Å beneath it as cut", "Ca, with O at 0.26 Å beneath it as cut"]}, "method": {"name": "r²SCAN on a slab, with HSE06 for the band edges that are marked so", "program": "dft", "known_error": "In our tests on ten faces, ionisation energies were on average 0.4 eV off in HSE06 and 0.8 in r²SCAN, and up to 1.1 and 1.7 too low (MgO), and seven faces' affinities 0.3 and 0.4 eV off on average, and up to 0.9 and 1.2; the surface energy is untested."}, "notes": ["The band edges are the crystal's own, and leave out the face's states in the gap, which either side may hold.", "The cut breaks 11.9 Ca–O (2.27 to 2.59 Å), 2.4 Ge–O (1.77 Å) and 2.4 Zr–O (2.14 Å) bonds per nm², besides 2.4 Ca–O (3.14 Å) contacts, for the two new faces together.", "The slab's two sides differ, so its energy and stress are their means, and any pair of numbers is in the order of the terminations.", "The slab is bare and stoichiometric. A learned potential (PET-OMat) chose its cut and starting positions, from which r²SCAN relaxed it, with its middle held. A reconstruction may have been missed.", "The remaining notes are on the crystal's structure and ground state.", "The gap in r²SCAN is typically 20 to 30% too narrow, by our tests."], "caution": "Some of these results are doubtful; see the notes after them.", "structure": {"cell": {"a": 5.579, "b": 5.79, "c": 7.469, "alpha": 104.42, "beta": 101.78, "gamma": 107.29}, "sites": [["Ca", "2i", 0.3462, 0.6811, 0.2052], ["Zr", "1a", 0, 0, 0], ["Zr", "1b", 0, 0, 0.5], ["Ge", "2i", 0.3148, 0.6747, 0.7508], ["O", "2i", 0.0734, 0.6627, 0.8728], ["O", "2i", 0.1028, 0.9303, 0.2509], ["O", "2i", 0.2829, 0.3748, 0.6045], ["O", "2i", 0.3112, 0.891, 0.6251], ["O", "2i", 0.3975, 0.2459, 0.0567]], "relaxed_in": "r²SCAN", "starting_structure": "a calculated one from the Materials Project", "slab": {"atoms": 64, "thickness_A": 20.3, "surface_cell": {"a": 5.79, "b": 7.47, "gamma": 104.4}}}, "values": {"mean_surface_energy_J_per_m2": 1.15, "ionisation_energy_eV": [8.92, 4.68], "electron_affinity_eV": [4.39, 0.15], "ionisation_energy_hse06_eV": [9.78, 5.43], "electron_affinity_hse06_eV": [4.11, -0.24], "filled_surface_states_above_valence_top_eV": 0.96, "mean_tensile_surface_stress_averaged_over_directions_N_per_m": -0.4, "outer_atoms_move_out_from_slab_middle_A": [{"Ge": -0.53, "O": 0.06}, {"Ca": -0.41}]}, "ground_state": {"method": "r²SCAN", "program": "dft", "energy_above_hull_meV_per_atom": 10, "magnetic_order": "none"}, "notes_on_the_results": {"notes": ["Relaxing forms new Ge–O bonds of 1.94 Å in place of severed ones.", "It moves O atoms by up to 1.5 Å, so the values are of a face that has rearranged, and may no longer end as it was cut."]}, "run_times": {"this_property": ["The learned potential PET-OMat, first guess at the structure, which DFT may not use (16 atoms): 10 s on 4 vCPUs (AMD EPYC).", "The learned potential PET-OMat, screening and relaxations of candidate slabs, 3 runs (at most 128 atoms): from 2.5 min (1 face) to 14 min (18 faces) on 16 vCPUs, summing to 20 min.", "r²SCAN relaxation in a fixed cell, 10 runs (cell with vacuum): from 25 s (64 atoms, 6 k-points, 6 steps) to 2.2 min (64 atoms, 9 k-points, 13 steps) on 16 vCPUs (Intel Xeon), summing to 9.5 min.", "r²SCAN single point, 4 runs: from 10 s (16 atoms, 72 k-points) to 70 s (64 atoms, 9 k-points, cell with vacuum) on 4 vCPUs, summing to 1.9 min.", "r²SCAN single point, 14 runs (cell with vacuum): from 14 s (64 atoms, 4 k-points) to 76 s (96 atoms, 8 k-points) on 16 vCPUs (Intel Xeon), summing to 9.0 min.", "r²SCAN single point with band energies, 5 runs (cell with vacuum): from 93 s (64 atoms, 12 k-points, bands at 29 k-points) to 3.5 min (96 atoms, 8 k-points, bands at 22 k-points) on 16 vCPUs (Intel Xeon), summing to 13 min.", "r²SCAN single point with band energies, 2 runs (16 atoms, bands at 1 k-point): 10 s (36 k-points) and 12 s (45 k-points) on 4 vCPUs (Intel Xeon).", "HSE06 single point with band energies (16 atoms, 36 k-points, bands at 2 k-points): 23 s on 16 vCPUs (Intel Xeon).", "HSE06 single point, 4 runs (cell with vacuum): from 93 s (48 atoms, 6 k-points) to 3.5 min (64 atoms, 6 k-points) on 16 vCPUs (Intel Xeon), summing to 11 min.", "Together these used 17 vCPU-hours.", "These runs were for 5 cuts of its faces together."]}}